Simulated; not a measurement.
{"formula": "LiGeSbTe3", "space_group": "P3m1", "property": "Bader charges", "method": {"name": "r²SCAN+rVV10, with Bader's analysis of the density", "program": "our DFT code", "known_error": "In our tests on over 100 crystals, our DFT code's and VASP's mean charges of an element differed by 0.01 e in the median, and by about 0.3 e at most, in perchlorates, where our DFT code's match a calculation with all the electrons."}, "notes": ["Sites are numbered by element in the order of the structure's list, and are given only where an element's atoms differ by 0.05 e or more.", "A Bader charge is not an oxidation state: in a salt it's usually smaller, and in an alloy it also counts how the atoms share the space.", "Our own script averages the atoms' charges, and gives any maximum of the density on a bond between two like atoms of a non-metal or metalloid to those atoms.", "The values leave out spin–orbit coupling.", "The remaining notes are on the crystal's structure and ground state.", "Without spin–orbit coupling, a narrow gap in r²SCAN+rVV10 of a compound of Sb, Te, Hg or Tl can be too wide as well as too narrow.", "With spin–orbit coupling a gap in r²SCAN+rVV10 is usually too narrow, so it needn't be nearer the real one than the gap without."], "values": {"mean_charges_e": {"Li": 0.89, "Ge": 0.46, "Sb": 0.66, "Te": -0.67}, "charges_of_unlike_sites_e": {"Te1": -0.45, "Te2": -0.81, "Te3": -0.75}, "mean_basin_volumes_Å3": {"Li": 4.2, "Ge": 20.5, "Sb": 24.8, "Te": 38.8}}, "structure": {"cell": {"a": 4.252, "c": 10.596}, "sites": [["Li", "1a", 0, 0, 0], ["Ge", "1b", "1/3", "2/3", 0.3136], ["Sb", "1c", "2/3", "1/3", 0.6677], ["Te", "1a", 0, 0, 0.4973], ["Te", "1b", "1/3", "2/3", 0.8433], ["Te", "1c", "2/3", "1/3", 0.1713]], "relaxed_in": "r²SCAN+rVV10", "starting_structure": "a calculated one from the Materials Project"}, "ground_state": {"method": "r²SCAN+rVV10", "program": "our DFT code", "energy_above_hull_meV_per_atom": 34, "magnetic_order": "none"}, "run_times": {"this_property": ["Our DFT code, r²SCAN+rVV10 single point with Bader charges (6 atoms, 243 k-points): 24 s on 4 vCPUs (Intel Xeon)."]}}